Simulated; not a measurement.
{"formula": "InN", "space_group": "P6_3mc", "property": "the optical frequencies, with the atoms that move in each", "method": {"name": "lattice dynamics at Γ, starting from the crystal as relaxed in r²SCAN+D4", "program": "our DFT code", "run_in": "r²SCAN+D4", "as_run": ["Our DFT code calculated the vibrations at Γ from displacements in r²SCAN+D4, for the relaxed crystal."], "in_general": "The harmonic frequencies at the zone centre of the primitive cell are calculated in the ground state's own method and magnetic order, for a metal or an insulator. They leave out the longitudinal shift, anharmonicity and the rest of the zone, so they can't show that a crystal is stable. Against 15 or more crystals' measurements, r²SCAN's and HSE06's highest frequency was typically 2 or 3% off, more if soft. Our DFT code gives the force constants, or VASP the forces on displaced atoms, from which our own scripts take them. The scripts impose the crystal's symmetry and the acoustic sum rule, and find the modes."}, "notes": ["Our DFT code calculated the vibrations at Γ from displacements in r²SCAN+D4, for the relaxed crystal."], "values": {"lowest_optical_vibration_at_Γ_in_cm⁻¹": 87, "highest_vibration_at_Γ_without_the_longitudinal_shift_in_cm⁻¹": 579}, "structure": {"cell": {"a": 3.538, "c": 5.705}, "sites": [["In", "2b", "1/3", "2/3", 0], ["N", "2b", "1/3", "2/3", 0.3795]], "relaxed_in": "r²SCAN+D4", "starting_structure": "a measured one from the Crystallography Open Database"}, "notes_on_the_results": {"notes": ["Optical vibrations at Γ in cm⁻¹, each with the element that has the largest share of its kinetic energy: 87 (×2, 92% In), 227 (99% In), 447 (89% N), 475 (×2, 89% N), 491 (×2, 92% N), 579 (99% N). In a polar crystal these are the transverse frequencies.", "Each element's frequency in cm⁻¹, if one of its atoms moved in every primitive cell, all in step, with the other atoms held, as a root mean square over sites and directions: In 172 and N 476. That leaves out the forces between an atom and its own copies, the nearest 3.5 Å away, so an atom that moved alone could be far faster. The root mean square of all the frequencies at Γ, with the three acoustic ones as zero, is 358 cm⁻¹."]}, "run_times": {"this_calculation": ["Our DFT code, r²SCAN+D4 finite-difference Γ-point phonons with their ground state (4 atoms, 4,332 k-points): 38 s on 16 vCPUs (AMD EPYC)."]}}